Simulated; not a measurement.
{"formula": "K2Ca2(SO4)3", "space_group": "P2_12_12_1", "property": "relaxed structure and formation energy", "method": {"name": "r²SCAN", "program": "dft", "known_error": "On oxides and halides in our tests, it missed measured formation enthalpies by 0.07 eV per atom and volumes by 1% on average. Its competing phases and elements may have used any of our builds. Put on one zero, their energies agreed within 0.13 meV per atom in nine of ten, but about one magnetic run in fifty ended in another state."}, "notes": ["A learned potential took the relaxation's first steps, and DFT finished it. No distortion of lower symmetry was looked for, except any that an order of spins or orbitals brings, so the crystal may be unstable against one.", "The hull is built from a list of measured and predicted phases of these elements, in the same method. Most of those were relaxed by a learned potential and then loosely by DFT, which in a few left the potential's cell as it was.", "A label such as K1 counts that element's sites, in the structure's order.", "The formation energy is relative to bcc K, fcc Ca, orthorhombic S₈ and O₂ molecules.", "The gap in r²SCAN is typically 20 to 30% too narrow, by our tests."], "values": {"formation_energy_eV_per_atom": -2.258, "energy_above_hull_meV_per_atom": 6, "cohesive_energy_eV_per_atom": 4.83, "band_gap_eV": 6.49, "gap_is_direct": false, "least_direct_gap_eV": 6.51, "density_g_per_cm3": 2.71, "volume_Å3_per_atom": 14.41, "magnetic_order": "none", "dimensions_of_bonding": 3, "is_polar": false, "nearest_neighbours_Å": {"S–O": 1.47, "Ca–O": 2.3, "K–O": 2.71}, "neighbours": {"K1": "12 O (8 at 2.71 to 3.10 and 4 at 3.48 to 3.61 Å) [1 more O at 3.85 Å]", "K2": "10 O at 2.82 to 3.20 Å [1 more O at 3.56 Å]", "Ca1 and Ca2": "7 O (6 at 2.30 to 2.40 and 1 at 2.93 to 3.02 Å) [more O from 3.46 Å]", "S1, S2 and S3": "4 O at 1.47 to 1.49 Å", "O1, O9 and O10": "1 S at 1.47 to 1.48 Å, 1 Ca at 2.32 to 2.34 Å and 1 K at 2.71 to 2.94 Å", "O2, O4, O5, O8, O11 and O12": "1 S at 1.48 to 1.49 Å, 1 Ca at 2.30 to 2.40 Å and 2 K at 2.77 to 3.10 Å", "O3 and O7": "1 S at 1.48 Å, 2 Ca (1 at 2.37 to 2.39 and 1 at 2.93 to 3.02 Å) and 1 K at 3.08 to 3.11 Å", "O6": "1 S at 1.48 Å, 1 Ca at 2.32 Å and 2 K at 3.20 and 3.48 Å"}, "shortest_distances_of_other_pairs_Å": {"Ca–S": 3.23, "K–S": 3.29, "K–Ca": 3.83}, "lowest_mixture_of_other_formulas": [{"formula": "CaSO4", "space_group": "Cmcm", "share_of_atoms": 0.632, "formation_energy_eV_per_atom": -2.392, "structure_is_from": "the Materials Project"}, {"formula": "K2SO4", "space_group": "Pnma", "share_of_atoms": 0.368, "formation_energy_eV_per_atom": -2.047, "structure_is_from": "the Materials Project"}], "energy_above_that_mixture_meV_per_atom": 6}, "measured": ["Measured: density 2.686 g/cm³ (calcium langbeinite, orthorhombic, low-temperature phase, below 184 C, X-ray).", "Measured: density 2683 kg/m³ (calcium langbeinite, orthorhombic, X-ray)."], "structure": {"cell": {"a": 10.099, "b": 10.324, "c": 10.506}, "sites": [["K", "4a", 0.0622, 0.0234, 0.0635], ["K", "4a", 0.1891, 0.3306, 0.6873], ["Ca", "4a", 0.0737, 0.8982, 0.4061], ["Ca", "4a", 0.1785, 0.6974, 0.8393], ["S", "4a", 0.0195, 0.2044, 0.3705], ["S", "4a", 0.1302, 0.0016, 0.7168], ["S", "4a", 0.2445, 0.6073, 0.5036], ["O", "4a", 0.0259, 0.0949, 0.6833], ["O", "4a", 0.0297, 0.5806, 0.1832], ["O", "4a", 0.0412, 0.3007, 0.2679], ["O", "4a", 0.079, 0.9065, 0.8107], ["O", "4a", 0.0791, 0.7559, 0.0388], ["O", "4a", 0.1189, 0.3455, 0.9844], ["O", "4a", 0.1484, 0.1803, 0.434], ["O", "4a", 0.1529, 0.6904, 0.43], ["O", "4a", 0.1765, 0.9302, 0.6028], ["O", "4a", 0.2068, 0.6067, 0.639], ["O", "4a", 0.2311, 0.4729, 0.4545], ["O", "4a", 0.2441, 0.0729, 0.7721]], "relaxed_in": "r²SCAN", "before_relaxation": {"source": "a calculated one from the Materials Project", "space_group": "P2_12_12_1", "cell": {"a": 10.078, "b": 10.301, "c": 10.481}, "sites": [["K", "4a", 0.0626, 0.0255, 0.0623], ["K", "4a", 0.1894, 0.3312, 0.6862], ["Ca", "4a", 0.0733, 0.8992, 0.406], ["Ca", "4a", 0.1791, 0.6983, 0.8383], ["S", "4a", 0.0193, 0.2048, 0.3704], ["S", "4a", 0.1294, 0.0017, 0.7174], ["S", "4a", 0.2446, 0.6083, 0.5021], ["O", "4a", 0.0256, 0.0948, 0.6826], ["O", "4a", 0.0308, 0.5819, 0.1844], ["O", "4a", 0.0433, 0.3011, 0.2685], ["O", "4a", 0.0774, 0.9075, 0.8115], ["O", "4a", 0.0794, 0.7568, 0.0395], ["O", "4a", 0.119, 0.3437, 0.984], ["O", "4a", 0.1473, 0.1787, 0.4347], ["O", "4a", 0.153, 0.6909, 0.4285], ["O", "4a", 0.1761, 0.9294, 0.6042], ["O", "4a", 0.2062, 0.6072, 0.6373], ["O", "4a", 0.2323, 0.4741, 0.4528], ["O", "4a", 0.243, 0.073, 0.7728]]}}, "notes_on_the_results": {"notes": ["Through its 7 O, each Ca shares an edge with 1 S, and corners with 2 Ca and 5 S. Through its 4 O, S1 shares edges with 2 Ca, and corners with 2 Ca. Through their 4 O, S2 and S3 each share corners with 4 Ca. That count leaves out K.", "Another structure of this formula, one from the Materials Project in space group P2_13, lies 10 meV per atom above the crystal.", "The relaxed crystal is itself among the listed phases, one from the Materials Project, and the Materials Project or the COD lists a sample in its space group.", "No moments survive from a start with parallel spins.", "The band gap is indirect, from the zone-boundary point k = (0.5, 0, 0) to Γ. The least direct gap lies at Γ. Here k is in the reciprocal axes of the conventional cell."]}, "run_times": {"relaxation_and_ground_state": ["The learned potential PET-MAD, first guess at the structure, which DFT may not use (76 atoms): 24 s on 4 vCPUs (AMD EPYC).", "r²SCAN single point, 2 runs (76 atoms): 60 s (36 k-points) and 1.8 min (3×3×3 k-mesh, spin-polarised) on 16 vCPUs (Intel Xeon).", "r²SCAN relaxation (76 atoms, 3×3×3 k-mesh, 5 steps): 1.9 min on 16 vCPUs (Intel Xeon).", "r²SCAN single point with band energies, 2 runs (76 atoms, 3×3×3 k-mesh): 79 s (bands at 15 k-points) and 2.7 min (bands at 47 k-points) on 16 vCPUs (Intel Xeon).", "Together these used 2.4 vCPU-hours."]}}